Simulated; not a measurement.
{"formula": "ScB2", "space_group": "P6/mmm", "property": "core-level binding energy in X-ray photoemission", "of": {"line": "Sc 2p3/2"}, "method": {"name": "HSE06 without the valence electrons' spin–orbit coupling, with a core electron lifted to the Fermi level on one atom in a supercell of 81 atoms, and the valence electrons relaxed (ΔSCF)", "program": "dft", "known_error": "In our tests without moments, this calculation in HSE06 missed 25 measured lines of B to Ti by 0.45 eV on average, mostly on the low side."}, "notes": ["The energies are the calculation's own, with no measured line to set their scale. In the supercell, the DFT code's search for a lower state of the electrons was off. Satellites, vibrations and surfaces are left out."], "structure": {"cell": {"a": 3.142, "c": 3.526}, "sites": [["Sc", "1a", 0, 0, 0], ["B", "2d", "1/3", "2/3", 0.5]], "relaxed_in": "r²SCAN", "starting_structure": "a measured one from the Crystallography Open Database"}, "values": {"binding_energy_from_the_fermi_level_eV": 397.57, "counted_from": "the Fermi level"}, "ground_state": {"method": "r²SCAN", "program": "dft", "energy_above_hull_meV_per_atom": 0, "magnetic_order": "none"}, "notes_on_the_results": {"notes": ["The same calculation in plain r²SCAN gives 400.03 eV. Part of that difference is the core's own, and alike in all of the element's crystals."]}, "run_times": {"this_property": ["HSE06 single point (3 atoms, 1,296 k-points): 23 s on 16 vCPUs (AMD EPYC).", "HSE06 ΔSCF core-level binding energy from a ground state and a spin-polarised core-hole run (81 atoms, 48 k-points): 20 min on 32 vCPUs (AMD EPYC).", "r²SCAN single point (3 atoms, 1,296 k-points): 4 s on 4 vCPUs (AMD EPYC).", "r²SCAN ΔSCF core-level binding energy from a ground state and a spin-polarised core-hole run (81 atoms, 48 k-points): 62 s on 16 vCPUs (AMD EPYC).", "Together these used 11 vCPU-hours."]}}